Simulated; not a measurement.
{"formula": "Sc2Mg3", "space_group": "R-3m", "property": "plasma frequency and Fermi velocity", "method": {"name": "r²SCAN", "program": "The DFT code and BoltzTraP2 26.3.1", "known_error": "In our tests on 28 metals, its plasma frequencies missed the measured ones by 13% in the median and were mostly too high, most of all in the magnets Fe and FeSn, at 1.7 and 2.6 times the measured."}, "notes": ["BoltzTraP2 interpolated the bands from 515 irreducible k-points. The sums over the Fermi surface are at 300 K, without spin–orbit coupling. The plasma frequency is Drude's, unscreened. All electrons are taken to have one mean free path λ, which isn't calculated. Correlations that make electrons heavier are left out.", "These are the figures of the magnetic order that is given, and can change much with that order."], "caution": "The crystal's structure or ground state is in some doubt; see the notes after the results.", "values": {"plasma_frequency_eV": 3.39, "rms_fermi_velocity_1e5_m_per_s": 4.04, "resistivity_times_mean_free_path_1e-16_ohm_m2": 18.7, "lowest_plasma_frequency_eV": 3.32, "highest_plasma_frequency_eV": 3.52, "resistivity_times_mean_free_path_along_best_axis_1e-16_ohm_m2": 18.3, "resistivity_times_mean_free_path_along_worst_axis_1e-16_ohm_m2": 19.6, "spin_polarisation_of_current_percent": -23}, "structure": {"cell": {"a": 3.239, "c": 39.29}, "sites": [["Sc", "6c", 0, 0, 0.3998], ["Mg", "3a", 0, 0, 0], ["Mg", "6c", 0, 0, 0.1998]], "relaxed_in": "r²SCAN", "starting_structure": "a calculated one from the Alexandria database"}, "ground_state": {"method": "r²SCAN", "program": "dft", "energy_above_hull_meV_per_atom": 67, "magnetic_order": "ferromagnetic", "kind_of_order_is_decided_in_this_method": false}, "notes_on_the_results": {"notes": ["The plasma frequency is 3.32 eV in the ab plane and 3.52 along c, with a root mean square of 3.39.", "The resistivity times λ is 18.3 × 10⁻¹⁶ Ω m² in the ab plane and 19.6 along c, with a harmonic mean of 18.7.", "The mean plasma frequency is 2.10 eV for the majority spin and 2.66 eV for the minority spin, which add in squares. In these sums the two spins have 0.30 and 0.34 states per eV and atom, with root-mean-square velocities of 3.63 and 4.38 × 10⁵ m/s. With one relaxation time, the current's spin polarisation is 23%, in favour of the minority spin.", "The remaining notes are on the crystal's structure and ground state.", "Another structure of this formula, one built by analogy with a form of YSc₄Mg₅, in space group P4/mmm, lies 65 meV per atom below the crystal.", "The magnetic order is undecided, since the lowest states are too close to rank with confidence. DFT often gives a metal weak moments that the real one lacks, so this one's may not be real."]}, "run_times": {"this_property": ["r²SCAN single point with band energies, 5 runs (5 atoms, 1,024 k-points, spin-polarised): from 9 s (bands at 320 k-points) to 16 s (bands at 72 k-points) on 16 vCPUs, summing to 62 s.", "BoltzTraP2, band interpolation and Boltzmann transport, 3 runs (5 atoms, 11 bands): from 5 s (72 irreducible k-points) to 7 s (515 irreducible k-points) on 4 vCPUs (AMD EPYC), summing to 18 s.", "Together these used 18 vCPU-minutes."]}}